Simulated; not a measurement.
{"formula": "LiBaPuS3", "space_group": "Cmcm", "property": "effective masses", "method": {"name": "r²SCAN without spin–orbit coupling or phonons, as the bare bands' conductivity masses, averaged over each edge's carriers at 300 K", "program": "The DFT code and BoltzTraP2 26.3.1", "known_error": "We have no test on magnets or on bands as narrow as its electrons', whose masses depend strongly on the functional, and whose real carriers often hop as small polarons."}, "notes": ["A carrier's mass is the harmonic mean over directions.", "The distance to the next band is the least at one k-point, among the states within 0.1 eV of the edge.", "The moments are held in their order, which a real crystal may have lost at 300 K. Another order, even of nearly the same energy, can halve or double a heavy mass.", "Values are capped at 50 mₑ. A heavier mass is only rough, and the interpolation's noise can make it far too light.", "In reality an actinide's 5f bands are much changed by spin–orbit coupling and by correlation, which are left out, so the figures for any edge that is made of them are only a rough guide.", "The remaining notes are on the crystal's structure and ground state.", "A partly filled 5f shell has several states in r²SCAN, and a calculation can end in one that is up to 0.1 eV per atom above the lowest, with another gap and another ranking of the magnetic orders.", "r²SCAN puts the filled 5f levels of plutonium too high and the empty ones too low, so the real gap may be much wider than r²SCAN's.", "The ground state's two gaps alone don't show whether spin–orbit coupling has inverted the bands.", "With spin–orbit coupling a gap in r²SCAN is usually too narrow, unless the bands are inverted, so it needn't be nearer the real one than the gap without.", "r²SCAN can choose the wrong magnetic order, or give one to a crystal that really has none."], "caution": "Some of these results are doubtful; see the notes after them.", "structure": {"cell": {"a": 4.186, "b": 13.483, "c": 10.507}, "sites": [["Li", "4c", 0, 0.4726, 0.25], ["Ba", "4c", 0, 0.7458, 0.25], ["Pu", "4a", 0, 0, 0], ["S", "4c", 0, 0.068, 0.25], ["S", "8f", 0, 0.3692, 0.0652]], "relaxed_in": "r²SCAN", "starting_structure": "a calculated one from the Open Quantum Materials Database"}, "values": {"electron_mass_mₑ": 10, "electron_masses_by_direction_mₑ": {"along a": 3.8, "along b": 35, "along c": "over 50"}, "electron_density_of_states_mass_mₑ": 11, "effective_density_of_conduction_states_at_300_K_per_cm3": 9.4e+20, "distance_to_the_next_conduction_band_of_its_spin_eV": 0.0, "hole_mass_mₑ": 1.5, "hole_masses_by_direction_mₑ": {"along a": 0.57, "along b": 3.5, "along c": "over 50"}, "hole_density_of_states_mass_mₑ": 2.0, "effective_density_of_valence_states_at_300_K_per_cm3": 6.9e+19, "distance_to_the_next_valence_band_of_its_spin_eV": 0.05}, "ground_state": {"method": "r²SCAN", "program": "dft", "energy_above_hull_meV_per_atom": 0, "magnetic_order": "antiferromagnetic", "kind_of_order_is_decided_in_this_method": false}, "notes_on_the_results": {"notes": ["Electrons: 3.83 mₑ along a, 34.7 along b and 7300 along c, with a harmonic mean of 10.3. Their density-of-states mass, with all bands and valleys, is 11.2 mₑ. At the edge's own wavevector, the next band of its spin lies 0.01 eV higher. Among the states within 0.1 eV of the edge, that vertical distance falls to zero.", "Holes: 0.57 mₑ along a, 3.45 along b and 12000 along c, with a harmonic mean of 1.48. Their density-of-states mass, with all bands and valleys, is 1.96 mₑ. At the edge's own wavevector, the next band of its spin lies 0.10 eV lower. Among the states within 0.1 eV of the edge, that vertical distance falls to about 0.05 eV.", "The gap of these bands, 0.70 eV, is well under HSE06's, 1.74, so their edges may be other states than the real ones, or have other shapes.", "The magnetic cell is twice as large as the crystal's primitive cell. That folds the bands, so the next band can be the same one, brought from another wavevector.", "The remaining notes are on the crystal's structure and ground state.", "The ground state's moments on plutonium are the spins alone, without the orbital moments that spin–orbit coupling brings. The real moments on plutonium, and their order, may be quite different, or they may vanish."]}, "run_times": {"this_property": ["r²SCAN single point with band energies, 7 runs (24 atoms, 96 k-points, spin-polarised): from 2.5 min (bands at 1 k-point) to 13 min (bands at 320 k-points) on 16 vCPUs (Intel Xeon), summing to 53 min.", "BoltzTraP2, band interpolation and Boltzmann transport (24 atoms, 22 bands, 335 irreducible k-points): 9 s on 4 vCPUs (Intel Xeon).", "Together these used 14 vCPU-hours."]}}